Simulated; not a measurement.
{"formula": "ErIrGa", "space_group": "Pnma", "property": "electric field gradients and quadrupole couplings", "method": {"name": "r²SCAN", "program": "our DFT code", "known_error": "These runs use's own PAW data, which differ from the ground state's."}, "notes": ["The gradients are for atoms at rest. Vzz is the tensor's principal value of largest size. A coupling is the size of eQVzz/h, for the isotope's tabulated quadrupole moment Q (Stone, IAEA, INDC(NDS)-0833, 2021).", "Spin–orbit coupling is left out, which can move the gradients at and beside Ir. In our tests it moved some heavy elements' by next to nothing, and Bi's in Bi₂Se₃ by over half.", "In our tests on five metals of lanthanides with 4f in the core, each relaxed in both codes, our DFT code's and VASP's gradients at atoms other than the lanthanide and Pt differed by up to a quarter, and small ones and their asymmetries by more.", "Any hyperfine field from the 4f moments of Er is left out.", "The remaining notes are on the crystal's structure and ground state.", "Er is calculated as trivalent, with its 4f electrons held in the core, so their moment and levels are left out. Its PAW file is pslibrary's, regenerated with an added f projector that was set by agreement with VASP.", "The ground state's values with spin–orbit coupling are our DFT code's without it, plus the changes that VASP finds in r²SCAN, since our DFT code can't add it with our PAW files that hold 4f electrons in the core."], "caution": "Some of these results are doubtful; see the notes after them.", "values": {"sites": {"Er": {"Vzz_1e21_V_per_m2": null}, "Ir": {"Vzz_1e21_V_per_m2": 26.3, "asymmetry": 0.17, "Vzz_axis": "at 85° to its shortest bond (to Ga)", "isotope": "191Ir", "quadrupole_coupling_size_MHz": 520, "highest_NQR_line_MHz": 261}, "Ga": {"Vzz_1e21_V_per_m2": 5.73, "asymmetry": 0.82, "isotope": "69Ga", "quadrupole_coupling_size_MHz": 23.7, "highest_NQR_line_MHz": 13.1}}}, "structure": {"cell": {"a": 6.736, "b": 4.269, "c": 7.701}, "sites": [["Er", "4c", 0.0244, 0.25, 0.1867], ["Ir", "4c", 0.2683, 0.25, 0.887], ["Ga", "4c", 0.1544, 0.25, 0.5673]], "relaxed_in": "r²SCAN", "starting_structure": "a calculated one from the Materials Project"}, "ground_state": {"method": "r²SCAN", "program": "our DFT code", "energy_above_hull_meV_per_atom": 0, "magnetic_order_without_4f_moments": "none"}, "notes_on_the_results": {"notes": ["In 10²¹ V/m², Vzz comes out as +7.54 (asymmetry 0.52) at Er. That isn't given as a value, since the 4f electrons are frozen as a round shell, which leaves out their own gradient.", "By Löwdin's projections in our DFT code, Ir's d orbitals hold 8.15 electrons, and dxy + dx²−y² − (dxz + dyz)/2 − dz² is −0.05, with z along the axis of Vzz. These counts move charge from anions to cations, so they compare only between sites with like neighbours, and to about 0.03 electron. A positive imbalance makes Vzz more positive, but uneven p orbitals, which aren't counted, often outweigh it.", "The gradient at Ir is less sure than the known error says.", "At Ga, a coarser mesh of k-points may change the gradient by up to a quarter, or by 0.04 × 10²¹ V/m² where it is small.", "Where the asymmetry is near 1, Vzz's sign and axis say little."]}, "run_times": {"this_property": ["Our DFT code, r²SCAN single point with electric field gradients (12 atoms, 840 k-points): 1.7 min on 4 vCPUs (Intel Xeon).", "Our DFT code, r²SCAN single point with electric field gradients on a coarser k-mesh as a check (12 atoms, 420 k-points): 78 s on 4 vCPUs (Intel Xeon).", "Our DFT code, r²SCAN single point (12 atoms, 420 k-points): 19 s on 16 vCPUs (AMD EPYC).", "Together these used 17 vCPU-minutes."]}}